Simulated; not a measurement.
{"formula": "Ba5RhP", "space_group": "P2_1/m", "property": "magnetic ground state among collinear orders", "method": {"name": "r²SCAN+rVV10", "program": "dft", "known_error": "On metals with no moment on V to Ni or in an f shell in our tests, it told rightly whether a magnet has a net moment or is an antiferromagnet in 4 of 7, gave moments to 7 of 18 that have no magnetic order, and made weak magnets' moments several times too large. Its competing phases and elements may have used any of our builds. Put on one zero, their energies agreed within 0.13 meV per atom in nine of ten, but about one magnetic run in fifty ended in another state."}, "notes": ["The moments are spins alone, and a site's is that within a sphere whose radius is about 0.4 of its atom's shortest bond.", "A label such as Ba1 counts that element's sites, in the structure's order.", "r²SCAN+rVV10 can give a metal moments that are too large, or that the real one lacks, and can choose the wrong order."], "caution": "Some of these results are doubtful; see the notes after them.", "values": {"magnetic_order": "antiferromagnetic", "kind_of_order_is_decided_in_this_method": true, "net_moment_μB_per_formula_unit": 0.0, "site_moments_μB": {"Ba1": [0.05, -0.05], "Ba4": [0.06, -0.06]}, "list_of_orders": [{"order": "the ground state's order", "energy_meV_per_magnetic_atom": -15.9}, {"order": "parallel spins with another filling of the orbitals", "energy_meV_per_magnetic_atom": -9.8}, {"order": "parallel spins", "energy_meV_per_magnetic_atom": 0}, {"order": "no moments", "energy_meV_per_magnetic_atom": 29}]}, "structure": {"cell": {"a": 8.466, "b": 4.448, "c": 16.61, "beta": 90.15}, "sites": [["Ba", "2e", 0.0679, 0.25, 0.2786], ["Ba", "2e", 0.14, 0.25, 0.9115], ["Ba", "2e", 0.3987, 0.25, 0.7182], ["Ba", "2e", 0.6144, 0.25, 0.9172], ["Ba", "2e", 0.7793, 0.25, 0.5005], ["Rh", "2e", 0.6452, 0.25, 0.1272], ["P", "2e", 0.0861, 0.25, 0.6157]], "relaxed_in": "r²SCAN+rVV10", "starting_structure": "a calculated one from the Alexandria database"}, "ground_state": {"method": "r²SCAN+rVV10", "program": "dft", "energy_above_hull_meV_per_atom": 64}, "notes_on_the_results": {"notes": ["By their coarse meshes of k-points, the list's energies can be several meV off.", "Spins are opposed in all of the Ba4–Ba4 pairs at 4.04 Å and in none of the Ba1–Ba1 pairs at 4.45 Å. The spins form (001) layers 2.8 to 7.4 Å apart, two up and two down.", "This is the lowest state found from nine collinear starts. The list's distances and energies, per magnetic atom, are from rougher runs with fewer k-points, on the structure relaxed from parallel spins. With the two compared states relaxed and with the full k-points, this state lies 4.9 meV per magnetic atom below parallel spins. Most of the moment lies outside the spheres of the atoms that count as magnetic, so these energies aren't couplings between those atoms' spins. The atoms that count as magnetic here are 2/5 of the Ba."]}}